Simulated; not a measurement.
{"formula": "ZrNb6Sn6", "space_group": "P6/mmm", "property": "relaxed structure and formation energy", "method": {"name": "r²SCAN", "program": "dft", "known_error": "On alloys and other crystals with few anions or none in our tests, it missed measured formation enthalpies by 0.05 eV per atom and volumes by 1.5% on average. Its competing phases and elements may have used any of our builds. Put on one zero, their energies agreed within 0.13 meV per atom in nine of ten, but about one magnetic run in fifty ended in another state."}, "notes": ["A learned potential took the relaxation's first steps, and DFT finished it. No distortion of lower symmetry was looked for, except any that an order of spins or orbitals brings, so the crystal may be unstable against one.", "The values with spin–orbit coupling rest on a further run, with no atom moved. All the others leave it out.", "The hull is built from a list of measured and predicted phases of these elements, in the same method. Most of those were relaxed by a learned potential and then loosely by DFT, which in a few left the potential's cell as it was.", "In our tests the cohesive energies of 22 transition metals missed by 0.4 eV per atom on average, and a compound carries its elements' errors in proportion.", "The states at the Fermi level are averaged over about 0.1 eV.", "A label such as Sn1 counts that element's sites, in the structure's order.", "The formation energy is relative to ω-Zr (lower in r²SCAN than its usual form), bcc Nb and grey Sn.", "Our list of phases has no other structure of this formula, so none was compared.", "r²SCAN puts grey tin, the reference for Sn, about 0.1 eV per atom too far below white tin, the metal (against the real difference in Mehl et al., arXiv:2010.07168). So a metal's formation energy can be about 0.1 eV too high for each Sn atom, as our fit to measured intermetallics also finds, with a wide scatter. That changes its energy above the hull only where elemental Sn is a competing phase."], "structure": {"cell": {"a": 5.735, "c": 9.599}, "sites": [["Zr", "1a", 0, 0, 0], ["Nb", "6i", 0.5, 0, 0.2483], ["Sn", "2c", "1/3", "2/3", 0], ["Sn", "2d", "1/3", "2/3", 0.5], ["Sn", "2e", 0, 0, 0.3177]], "relaxed_in": "r²SCAN", "before_relaxation": {"source": "a guess, made by putting other elements into another crystal's structure, and relaxing or resizing it with learned potentials", "space_group": "P6/mmm", "cell": {"a": 5.728, "c": 9.665}, "sites": [["Zr", "1a", 0, 0, 0], ["Nb", "6i", 0.5, 0, 0.2481], ["Sn", "2c", "1/3", "2/3", 0], ["Sn", "2d", "1/3", "2/3", 0.5], ["Sn", "2e", 0, 0, 0.3131]]}}, "values": {"formation_energy_eV_per_atom": -0.289, "energy_above_hull_meV_per_atom": 0, "cohesive_energy_eV_per_atom": 5.2, "band_gap_eV": 0.0, "states_at_fermi_level_per_eV_per_atom": 0.39, "unenhanced_sommerfeld_coefficient_mJ_per_K2_per_mol_of_atoms": 0.91, "density_g_per_cm3": 8.27, "volume_Å3_per_atom": 21.03, "magnetic_order": "none", "formation_energy_with_spin_orbit_eV_per_atom": -0.29, "band_gap_with_spin_orbit_eV": 0.0, "states_at_fermi_level_with_spin_orbit_per_eV_per_atom": 0.37, "dimensions_of_bonding": 3, "is_polar": false, "nearest_neighbours_Å": {"Nb–Nb": 2.87, "Nb–Sn": 2.9, "Zr–Sn": 3.05}, "neighbours": {"Zr": "8 Sn (2 at 3.05 and 6 at 3.31 Å)", "Nb": "4 Nb at 2.87 Å and 6 Sn (2 at 2.90, 2 at 2.93 and 2 at 2.94 Å)", "Sn1": "6 Nb at 2.90 Å, 3 Zr at 3.31 Å and 3 Sn at 3.31 Å", "Sn2": "6 Nb at 2.93 Å and 3 Sn at 3.31 Å", "Sn3": "6 Nb at 2.94 Å, 1 Zr at 3.05 Å and 1 Sn at 3.50 Å"}, "shortest_distances_of_other_pairs_Å": {"Zr–Nb": 3.73}, "lowest_mixture_of_other_formulas": [{"formula": "ZrNb6Sn5", "space_group": "R-3m", "share_of_atoms": 0.923, "formation_energy_eV_per_atom": -0.288, "structure_is_by_analogy": true}, {"formula": "Sn", "share_of_atoms": 0.077}], "energy_above_that_mixture_meV_per_atom": -23}, "notes_on_the_results": {"notes": ["The relaxed crystal is itself among the listed phases, one built by analogy with a form of YNb₆Sn₆.", "No lower state came from starting with parallel spins."]}, "run_times": {"relaxation_and_ground_state": ["The learned potential PET-MAD, first guess at the structure, which DFT may not use (13 atoms): 19 s on 4 vCPUs (AMD EPYC).", "r²SCAN single point, 5 runs (13 atoms): from 14 s (144 k-points, light settings) to 30 s (486 k-points) on 4 vCPUs, summing to 94 s.", "r²SCAN relaxation (13 atoms, 196 k-points, 6 steps): 14 s on 16 vCPUs (AMD EPYC).", "r²SCAN single point with band energies (13 atoms, 196 k-points, bands at 90 k-points): 10 s on 16 vCPUs (AMD EPYC).", "r²SCAN single point with density of states (13 atoms, 75 k-points, 600-point k-mesh for the density of states): 16 s on 4 vCPUs (AMD EPYC).", "r²SCAN+SOC single point with density of states (13 atoms, 75 k-points, 600-point k-mesh for the density of states): 17 s on 16 vCPUs (AMD EPYC).", "Together these used 20 vCPU-minutes."]}}